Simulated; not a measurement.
{"formula": "BaFeCr2O8", "space_group": "C2/m", "property": "band gap", "method": {"name": "HSE06, without phonons or spin–orbit coupling", "program": "dft", "known_error": "In our tests on 44 magnetic insulators of 3d metals, HSE06 missed the measured gap, mostly an edge of absorption, by 0.7 eV on average, and was usually too wide."}, "notes": ["Those differ slightly, which adds to the error of any difference between the runs, and can by itself fail a check.", "The least direct gap is taken within one spin.", "HSE06's band edges were sought on its k-mesh, at points where the ground state's bands lie at or near their edges, and where its own levels pointed to a narrower gap. So a place that symmetry doesn't fix is usually taken from those bands, and is only rough.", "HSE06 can hold up moments and open a false gap in a compound that is really a metal, as many with one d electron or a mixed valence are.", "Coordinates of k are in the reciprocal axes of the conventional cell.", "The remaining notes are on the crystal's structure and ground state.", "r²SCAN+U can choose the wrong magnetic order, or give one to a crystal that really has none."], "caution": "The crystal's structure or ground state is in some doubt; see the notes after the results.", "structure": {"cell": {"a": 8.575, "b": 5.506, "c": 7.751, "beta": 95.17}, "sites": [["Ba", "2a", 0, 0, 0], ["Fe", "2c", 0, 0, 0.5], ["Cr", "4i", 0.3758, 0, 0.7149], ["O", "4i", 0.2342, 0, 0.5627], ["O", "4i", 0.3127, 0, 0.9083], ["O", "8j", 0.0163, 0.2515, 0.3033]], "relaxed_in": "r²SCAN+U (U = 2.5 eV on Fe and 1 eV on Cr)", "starting_structure": "a calculated one, made by putting other elements into a structure from the Materials Project or the Crystallography Open Database and relaxing it with the learned potential PET-OMat"}, "values": {"band_gap_eV": 0.98, "gap_type": "indirect", "valence_top_at": "near k = (0.74, 0, 0.13)", "conduction_bottom_at": "Γ", "least_direct_gap_eV": 1.14, "least_direct_gap_at": "Γ", "sizes_of_the_largest_moments_within_atomic_spheres_μB": {"Fe": 3.52}}, "ground_state": {"method": "r²SCAN+U", "program": "dft", "energy_above_hull_meV_per_atom": 56, "band_gap_eV": 0.57, "magnetic_order": "ferromagnetic", "kind_of_order_is_decided_in_this_method": false}, "notes_on_the_results": {"notes": ["Both edges belong to the minority spin.", "The remaining notes are on the crystal's structure and ground state.", "The magnetic order is undecided, since the lowest states are too close to rank with confidence.", "The gap depends on the order: in r²SCAN+U and on the same k-points, another state, with opposed spins and no net moment, has a gap that is 0.05 eV wider."]}, "run_times": {"this_property": ["HSE06 single point with band energies (12 atoms, 48 k-points, bands at 6 k-points, spin-polarised): 45 s on 16 vCPUs (AMD EPYC).", "PBEsol+U single point, 2 runs (12 atoms, 18 k-points, spin-polarised): 8 to 9 s each on 4 vCPUs (AMD EPYC).", "PBEsol+U search for the lowest filling of the orbitals (12 atoms, 18 k-points, spin-polarised, light settings): 3.2 min on 4 vCPUs (AMD EPYC).", "HSE06 single point with band energies (12 atoms, 48 k-points, bands at 6 k-points, spin-polarised): 3.5 min on 16 vCPUs (AMD EPYC).", "Together these used 82 vCPU-minutes."]}}